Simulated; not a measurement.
{"formula": "Ba3CrHf2O9", "space_group": "C2/m", "property": "orbital make-up of the electronic states", "method": {"name": "r²SCAN+U (U = 1 eV on Cr), with Löwdin's projections of the states", "program": "our DFT code", "known_error": "In our tests on eleven compounds of Cr to Ni, VASP's U, which acts on other orbitals than our DFT code's, gave the d states 1 to 9 points more of the valence edge, in one made the lowest empty state another band's, and moved the d states' centre up by up to 0.4 eV and the anion's p down by up to 0.6 in the five where those were compared, while another choice of orbitals often changes a share by 10 to 60% of itself."}, "notes": ["Our DFT code projects the states on free atoms' orbitals, made orthogonal by Löwdin's method, and our own script averages over energy, so counts and shares are approximate.", "A shell's centre is the mean energy of the middle 80% of its filled states, over all its element's atoms, and its marks are the means around their 10% and 90% points. Its count includes its share of the bonds, so a formally empty shell has one too.", "What a shell has below the lowest energy that is counted, as in the 2s bands of N, O and F, is left out, so its count can be short.", "Energies are from the valence-band top, and states are counted down to −12 eV, or −17 for Ba 5p. A shell may have gaps between its marks, so its centre is a mean and needn't be a level. Weight in a distant band can pull a mark far out, and the centre too.", "The U lowers the filled states of the shell that it acts on and raises the empty ones, so these figures depend on its size.", "The shares of the highest filled and the lowest empty state are means over any states that are degenerate with them. Those within 0.3 eV can differ, since a flatter band nearby can outweigh that state.", "The rest of the states lies in shells that aren't named, such as most elements' outer s, or in no orbital, as between the atoms. Most metals' empty p shells aren't projected on, so their neighbours' counts and shares take in part of that weight.", "The empty d shell of Ba is projected on for the shares, and not for the counts.", "The d shell of Ba is wide enough to take in part of the neighbours' states, so its weight in the filled states can be too high.", "These states are calculated without spin–orbit coupling, which would split Ba 5p and Hf 5d.", "The remaining notes are on the crystal's structure and ground state.", "r²SCAN+U can choose the wrong magnetic order, or give one to a crystal that really has none.", "With a U, an order of the d orbitals can distort a crystal far more than it really does."], "caution": "The crystal's structure or ground state is in some doubt; see the notes after the results.", "values": {"filled_shells": {"Ba 5p": {"electrons_per_atom": 5.9, "centre_eV": -10.61, "lower_mark_eV": -10.9, "upper_mark_eV": -9.0}, "Cr 3d": {"electrons_per_atom": 3.9, "centre_eV": -2.86, "lower_mark_eV": -4.4, "upper_mark_eV": -0.1}, "Hf 5d": {"electrons_per_atom": 1.8, "centre_eV": -3.2, "lower_mark_eV": -6.0, "upper_mark_eV": -1.7}, "O 2p": {"electrons_per_atom": 5.1, "centre_eV": -2.2, "lower_mark_eV": -4.2, "upper_mark_eV": -0.7}}, "shares_within_0.3_eV_of_the_valence_band_top_percent": {"O 2p": 52, "Cr 3d": 39, "Ba 5d": 3, "Hf 5d": 2, "the rest": 3}, "shares_within_0.3_eV_of_the_conduction_band_bottom_percent": {"Cr 3d": 65, "O 2p": 24, "Hf 5d": 5, "Ba 5d": 3, "the rest": 3}, "shares_of_the_highest_filled_state_percent": {"O 2p": 56, "Cr 3d": 37, "Ba 5d": 3, "Hf 5d": 1, "the rest": 3}, "shares_of_the_lowest_empty_state_percent": {"Cr 3d": 68, "O 2p": 16, "Hf 5d": 10, "Ba 5d": 3, "the rest": 3}}, "structure": {"cell": {"a": 10.05, "b": 5.754, "c": 7.084, "beta": 90.65}, "sites": [["Ba", "2a", 0, 0, 0], ["Ba", "4i", 0.3328, 0, 0.6629], ["Cr", "2c", 0, 0, 0.5], ["Hf", "4i", 0.3329, 0, 0.1738], ["O", "2b", 0, 0.5, 0], ["O", "4e", 0.25, 0.25, 0], ["O", "4i", 0.1649, 0, 0.3397], ["O", "8j", 0.0779, 0.2379, 0.6578]], "relaxed_in": "r²SCAN+U (U = 1 eV on Cr)", "starting_structure": "a calculated one from the Alexandria database"}, "ground_state": {"method": "r²SCAN+U", "program": "our DFT code", "energy_above_hull_meV_per_atom": 40, "magnetic_order": "antiferromagnetic"}, "notes_on_the_results": {"notes": ["The highest energy at which Ba 5p holds most of the states is −10.36 eV, with no empty range between that and the next filled states.", "The remaining notes are on the crystal's structure and ground state.", "The crystal's relaxation began in space group P-3m1 with 15 atoms in the primitive cell, and didn't keep that symmetry.", "The electrons with a U may settle in several states, and this is the lowest that a search found in this cell.", "In our tests on oxides of tetravalent or pentavalent Cr, so narrow a gap in r²SCAN with a U was typically a quarter of HSE06's. So it may be several times too narrow, though the only one that we could set against measurement was too wide."]}, "run_times": {"this_property": ["Our DFT code, r²SCAN+U single point with density of states, 2 runs (30 atoms, 6×6×6 k-mesh, 11×11×11 k-mesh for the density of states, spin-polarised): 5.4 to 5.7 min each on 16 vCPUs (AMD EPYC).", "Of these, the runs added for the analysis of the shells (methods run: r²SCAN+U) used 90 vCPU-minutes.", "Of these, the runs added for the analysis of the band edges (methods run: r²SCAN+U) used 87 vCPU-minutes.", "A calculation may also rest on runs that weren't added for it."]}}